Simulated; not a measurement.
{"formula": "Th3As4", "space_group": "I-43d", "property": "lattice thermal conductivity", "of": {"temperature_K": 300}, "method": {"name": "the phonons' Boltzmann equation with three-phonon, four-phonon and isotope scattering, and wave-like tunnelling between branches, on forces from r²SCAN+rVV10", "program": "The DFT code, phono3py 4.13 and FourPhonon 1.3, with our own scripts for the force constants", "known_error": "In our test of r²SCAN near 300 K on 44 crystals that are bonded in three dimensions, it lay typically 13% above single crystals' measured values and 50% above polycrystals', and one in ten was off by a factor of 2."}, "notes": ["The conductivity is a mean over directions, for the perfect lattice as it is at 0 K, whether or not that survives to this temperature.", "The force constants were fitted to the forces in 56 randomly displaced supercells, with Born charges found by perturbation theory with r²SCAN.", "The strongest bonds set the cubic forces' share, which says little of a loosely held atom.", "The carriers' medians are weighted by the heat that each mode carries, and that of the free path needn't be the product of the other two. These medians follow whichever modes still carry the heat, so more scattering can raise them.", "Branches are counted from the lowest at each wavevector.", "The phonons' mesh has 729 wavevectors, and a listed mode's share of the heat is that of all its equivalent wavevectors together. The modes nearest Γ also stand for the longer waves that the mesh misses, so their shares, and those of the lowest frequencies, depend on the mesh.", "Tunnelling between branches is in the conductivity, and is left out of the shares of the heat and of the medians.", "Wavevectors q are in the reciprocal axes of the conventional cell.", "The vibrations are calculated without spin–orbit coupling, which can shift them with such heavy atoms.", "The remaining notes are on the crystal's structure and ground state.", "With spin–orbit coupling a gap in r²SCAN+rVV10 is usually too narrow, so it needn't be nearer the real one than the gap without."], "caution": "The crystal's structure or ground state is in some doubt; see the notes after the results.", "structure": {"cell": {"a": 8.872}, "sites": [["Th", "12a", 0.375, 0, 0.25], ["As", "16c", 0.0782, 0.0782, 0.0782]], "relaxed_in": "r²SCAN+rVV10", "starting_structure": "a calculated one from the Materials Project"}, "values": {"conductivity_W_per_m_K": 3.8, "isotopically_pure_conductivity_W_per_m_K": 3.8, "conductivity_in_100_nm_grains_W_per_m_K": 2.6, "frequency_below_which_heat_is_carried_in_100_nm_grains_cm-1": {"50%": 60, "90%": 111}, "percent_of_heat_by_the_lowest_three_branches_in_100_nm_grains": 58, "lattice_thermal_diffusivity_mm2_per_s": 2.4, "isochoric_heat_capacity_MJ_per_m3_K": 1.6, "heat_carriers": {"median_free_path_nm": 30, "median_speed_km_per_s": 2.1, "median_lifetime_ps": 16, "percent_of_heat_capacity_that_carries_half_the_heat": 1.5}, "frequency_below_which_heat_is_carried_cm-1": {"50%": 53, "90%": 106}, "percent_of_heat_by_frequency_cm-1": {"0 to 20": 10, "20 to 40": 23, "40 to 60": 28, "60 to 80": 15, "80 to 100": 11, "100 to 120": 7, "over 120": 4}, "percent_of_heat_by_branch": {"1": 22, "2": 17, "3": 29, "4": 3, "5": 1, "6": 2, "7 to 42": 25}, "modes_that_carry_the_most_heat": [{"branch": 3, "at": "q = (1/9, 1/9, 0)", "equivalent_wavevectors": 12, "frequency_cm-1": 26, "speed_km_per_s": 4.2, "lifetime_ps": 58, "percent_of_heat": 10.0}, {"branch": 3, "at": "q = (2/9, 1/9, 1/9)", "equivalent_wavevectors": 24, "frequency_cm-1": 44, "speed_km_per_s": 4.0, "lifetime_ps": 23, "percent_of_heat": 5.3}, {"branch": 1, "at": "q = (1/9, 1/9, 0)", "equivalent_wavevectors": 12, "frequency_cm-1": 14, "speed_km_per_s": 2.4, "lifetime_ps": 79, "percent_of_heat": 4.2}, {"branch": 3, "at": "q = (1/3, 1/9, 0)", "equivalent_wavevectors": 24, "frequency_cm-1": 56, "speed_km_per_s": 3.7, "lifetime_ps": 21, "percent_of_heat": 3.8}, {"branch": 3, "at": "q = (1/3, 2/9, 1/9)", "equivalent_wavevectors": 48, "frequency_cm-1": 64, "speed_km_per_s": 3.2, "lifetime_ps": 14, "percent_of_heat": 3.7}, {"branch": 2, "at": "q = (1/9, 1/9, 0)", "equivalent_wavevectors": 12, "frequency_cm-1": 15, "speed_km_per_s": 2.5, "lifetime_ps": 51, "percent_of_heat": 3.0}, {"branch": 1, "at": "q = (2/9, 1/9, 1/9)", "equivalent_wavevectors": 24, "frequency_cm-1": 25, "speed_km_per_s": 2.3, "lifetime_ps": 31, "percent_of_heat": 2.3}, {"branch": 3, "at": "q = (2/9, 2/9, 0)", "equivalent_wavevectors": 12, "frequency_cm-1": 50, "speed_km_per_s": 3.9, "lifetime_ps": 20, "percent_of_heat": 2.0}], "heat_capacity_weighted_anharmonic_linewidth_percent_of_frequency": 0.62, "cubic_forces_at_classical_thermal_displacements_percent_of_harmonic": 14, "four_phonon_percent_of_heat_carrying_phonons_scattering": 4, "tunnelling_percent_of_conductivity": 4}, "measured": ["Measured: thermal conductivity 5.44 W/(m K)."], "ground_state": {"method": "r²SCAN+rVV10", "program": "dft", "energy_above_hull_meV_per_atom": 0, "magnetic_order": "none"}, "notes_on_the_results": {"notes": ["The conductivity would be 4% higher without four-phonon scattering, and unchanged in the relaxation-time approximation.", "Our own correction for the longest sound waves, which phono3py's mesh samples poorly, gives 10% of the conductivity.", "The grains' walls are taken to scatter every phonon. The conductivity in grains includes 0.13 W/(m K) of tunnelling, which was calculated again with the walls' scattering added to the modes' widths.", "Tunnelling isn't calculated again for the mean values without four-phonon scattering and with one isotope of each element, but is held at 0.13 W/(m K).", "By the fitted force constants, the lowest optical mode at Γ is 77 cm⁻¹, with 96% of its kinetic energy on Th; and the lowest mode of the waves that double the cell, at N, is 55 cm⁻¹, moving the atoms mostly across the wavevector, with 79% of its kinetic energy on Th and 21% on As. A mode can be low because its atoms are heavy, so these shares needn't show which atom is held most loosely.", "A separate calculation of its harmonic spectrum, by frozen waves, found no imaginary mode at its own wavevectors.", "The remaining notes are on the crystal's structure and ground state.", "At its size, the gap in r²SCAN+rVV10 is typically 20 to 40% too narrow, by our tests, and can be under half the real one."]}, "run_times": {"this_property": ["Drawing of randomly displaced supercells: 1 s on 4 vCPUs (AMD EPYC).", "r²SCAN+rVV10 single point, 60 runs: from 15 s (56 atoms, 4 k-points) to 62 s (70 atoms, 12 k-points) on 16 vCPUs (AMD EPYC), summing to 32 min.", "r²SCAN DFPT permittivity and Born charges with their ground state (14 atoms, 5×5×5 k-mesh, further k-points of its own for the field's response): 34 s on 16 vCPUs (AMD EPYC).", "phono3py and FourPhonon, phonon Boltzmann transport with three-phonon scattering and randomly sampled four-phonon processes, after a fit of force constants to given forces (14 atoms, 729 three-phonon q-points): 2.0 min on 16 vCPUs (AMD EPYC).", "Together these used 9.3 vCPU-hours."]}}